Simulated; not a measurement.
{"formula": "Ba2MgPt2", "space_group": "Ibam", "property": "Bader charges", "method": {"name": "r²SCAN, with Bader's analysis of the density", "program": "our DFT code", "known_error": "In our tests on over 100 crystals, our DFT code's and VASP's mean charges of an element differed by 0.01 e in the median, and by about 0.3 e at most, in perchlorates, where our DFT code's match a calculation with all the electrons."}, "notes": ["A Bader charge is not an oxidation state: in a salt it's usually smaller, and in an alloy it also counts how the atoms share the space.", "Our own script averages the atoms' charges, and gives any maximum of the density on a bond between two like atoms of a non-metal or metalloid to those atoms.", "Electrons between the atoms, as in an electride, count as an atom's unless the density has a maximum there.", "The values leave out spin–orbit coupling."], "structure": {"cell": {"a": 8.009, "b": 11.99, "c": 6.246}, "sites": [["Ba", "8j", 0.1545, 0.3504, 0], ["Mg", "4a", 0, 0, 0.25], ["Pt", "8j", 0.2307, 0.0974, 0]], "relaxed_in": "r²SCAN", "starting_structure": "a calculated one from the Alexandria database"}, "values": {"mean_charges_e": {"Ba": 1.2, "Mg": 1.48, "Pt": -1.94}, "mean_basin_volumes_Å3": {"Ba": 29.1, "Mg": 7.7, "Pt": 42.0}}, "ground_state": {"method": "r²SCAN", "program": "our DFT code", "energy_above_hull_meV_per_atom": 79, "magnetic_order": "none"}, "run_times": {"this_property": ["Our DFT code, r²SCAN single point with Bader charges (10 atoms, 288 k-points): 42 s on 4 vCPUs (Intel Xeon)."]}}